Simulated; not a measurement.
{"formula": "C2H8CuMoN2O4", "space_group": "P2_1/c", "property": "magnetic ground state among collinear orders", "method": {"name": "r²SCAN+rVV10", "program": "dft", "known_error": "On insulators without a U in our tests, it told rightly whether a magnet has a net moment or is an antiferromagnet in 124 of 135, missed measured ordered moments by 0.4 μB on average, and gave an order to 9 of 22 that really have none. Its competing phases and elements may have used any of our builds. Put on one zero, their energies agreed within 0.13 meV per atom in nine of ten, but about one magnetic run in fifty ended in another state."}, "notes": ["The moments are spins alone, and a site's is that within a sphere whose radius is about 0.4 of its atom's shortest bond.", "A label such as N1 counts that element's sites, in the structure's order.", "r²SCAN binds monovalent Cu in oxides too weakly against divalent Cu and the metal, by about 0.1 eV for each Cu atom in our test against measurement. So it makes Cu₂O unstable against CuO and Cu, though the real one is stable.", "Without a U, the gap in r²SCAN+rVV10 of a compound with moments on an open d shell can be several times too narrow."], "caution": "Some of these results are doubtful; see the notes after them.", "values": {"magnetic_order": "ferromagnetic", "kind_of_order_is_decided_in_this_method": false, "net_moment_μB_per_formula_unit": 1.0, "magnetisation_T": 0.071, "site_moments_μB": {"N1": 0.04, "N2": 0.04, "Cu": 0.65, "O1": 0.04, "O2": 0.05}, "list_of_orders": [{"order": "spins opposed in none of the Cu–Cu pairs at 3.21 Å, none at 5.43 Å and all at 7.30 Å", "energy_meV_per_magnetic_atom": -0.1}, {"order": "parallel spins", "energy_meV_per_magnetic_atom": 0}, {"order": "spins opposed in all of the Cu–Cu pairs at 3.21 Å, none at 5.43 Å and none at 7.30 Å", "energy_meV_per_magnetic_atom": 0.3}, {"order": "spins opposed in all of the Cu–Cu pairs at 3.21 Å, none at 5.43 Å and all at 7.30 Å", "energy_meV_per_magnetic_atom": 0.4}]}, "structure": {"cell": {"a": 9.72, "b": 9.336, "c": 7.617, "beta": 109.07}, "sites": [["N", "4e", 0.1605, 0.1812, 0.1925], ["N", "4e", 0.3369, 0.5525, 0.7464], ["H", "4e", 0.0874, 0.2226, 0.0743], ["H", "4e", 0.1394, 0.2301, 0.3004], ["H", "4e", 0.3171, 0.1899, 0.0591], ["H", "4e", 0.3538, 0.1915, 0.7499], ["H", "4e", 0.3568, 0.5778, 0.6256], ["H", "4e", 0.3737, 0.6357, 0.8362], ["H", "4e", 0.3981, 0.0956, 0.4616], ["H", "4e", 0.5168, 0.0931, 0.3246], ["Cu", "4e", 0.1231, 0.5302, 0.6964], ["Mo", "4e", 0.1758, 0.6006, 0.2234], ["C", "4e", 0.3126, 0.2018, 0.1999], ["C", "4e", 0.4039, 0.0857, 0.3215], ["O", "4e", 0.0841, 0.0045, 0.8487], ["O", "4e", 0.0825, 0.7331, 0.6507], ["O", "4e", 0.1849, 0.5075, 0.0281], ["O", "4e", 0.351, 0.6367, 0.3746]], "relaxed_in": "r²SCAN+rVV10", "starting_structure": "a measured one from the Crystallography Open Database"}, "ground_state": {"method": "r²SCAN+rVV10", "program": "dft", "energy_above_hull_meV_per_atom": 121}, "notes_on_the_results": {"notes": ["By their coarse meshes of k-points, the list's energies can be several meV off.", "The lowest orders that were compared lie within 1 meV per magnetic atom of each other, so in this method the crystal would order only below about 10 K, if at all, unless other pairs of spins couple more strongly.", "The magnetic order is undecided, since the lowest states are too close to rank with confidence. One of them has opposed spins and no net moment, and the values are for another.", "No state is clearly lower than this one, of those found from 17 collinear starts. The list's distances and energies, per Cu, are from rougher runs with fewer k-points, on the structure relaxed from parallel spins. With the full k-points, and relaxed only where that promised a gain, the best other state lies 0.1 meV per Cu lower. That is so slight that parallel spins are shown by convention. The list leaves out further states, from +0.4 up."]}}